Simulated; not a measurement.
{"formula": "RbCeSe4", "space_group": "P4/nbm", "property": "band gap", "method": {"name": "HSE06, without phonons or spin–orbit coupling", "program": "dft", "known_error": "We have no test on such magnets, and in our tests on 44 magnetic insulators of 3d metals HSE06 missed the measured gap by 0.7 eV on average."}, "notes": ["The least direct gap is taken within one spin.", "HSE06's band edges were sought on its k-mesh, at points where the ground state's bands lie at or near their edges, and where its own levels pointed to a narrower gap. So a place that symmetry doesn't fix is usually taken from those bands, and is only rough.", "Coordinates of k are in the reciprocal axes of the conventional cell.", "The remaining notes are on the crystal's structure and ground state.", "r²SCAN leaves the 4f electron of trivalent Ce at the Fermi level, which can make an insulator a metal. A partly filled 4f shell has several states in r²SCAN, and a calculation can end in one that is up to 0.1 eV per atom above the lowest.", "r²SCAN+rVV10 can choose the wrong magnetic order, or give one to a crystal that really has none."], "caution": "Some of these results are doubtful; see the notes after them.", "structure": {"origin_choice": 2, "cell": {"a": 6.397, "c": 8.573}, "sites": [["Rb", "2a", 0.25, 0.25, 0], ["Ce", "2b", 0.25, 0.25, 0.5], ["Se", "8m", 0.1174, 0.8826, 0.2924]], "relaxed_in": "r²SCAN+rVV10", "starting_structure": "a calculated one from the Alexandria database"}, "values": {"band_gap_eV": 1.54, "gap_type": "between opposite spins", "valence_top_at": "Γ", "conduction_bottom_at": "near k = (0.27, 0.27, 0.03)", "least_direct_gap_eV": 2.2, "least_direct_gap_at": "near k = (0.27, 0.27, 0.03)"}, "ground_state": {"method": "r²SCAN+rVV10", "program": "dft", "energy_above_hull_meV_per_atom": 23, "band_gap_eV": 0.53, "magnetic_order": "ferromagnetic", "kind_of_order_is_decided_in_this_method": false}, "notes_on_the_results": {"notes": ["The valence top is in the minority spin, and the conduction bottom in the other.", "HSE06's state is the lower of two that were found with the d or f orbitals filled differently, by 177 meV per atom.", "The remaining notes are on the crystal's structure and ground state.", "The magnetic order is undecided, since the lowest states are too close to rank with confidence."]}, "run_times": {"this_property": ["HSE06 single point with band energies, 2 runs (12 atoms, 32 k-points, bands at 2 k-points, spin-polarised): 2.7 to 7.9 min each on 16 vCPUs (Intel Xeon).", "PBEsol+U single point, 6 runs (12 atoms, 8 k-points, spin-polarised): 13 s to 1.8 min each on 4 vCPUs (Intel Xeon), summing to 4.4 min.", "PBEsol+U search for the lowest filling of the orbitals (12 atoms, 8 k-points, spin-polarised, light settings): 27 s on 4 vCPUs (Intel Xeon).", "Together these used 3.1 vCPU-hours."]}}